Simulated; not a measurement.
{"formula": "Ca2Ge", "space_group": "Pnma", "property": "relaxed structure and ground state", "method": {"name": "SCAN", "program": "VASP 6.6.1", "in_general": "The crystal is relaxed with density functional theory in VASP, a plane-wave PAW code, using SCAN, a meta-GGA functional, with spin. DFT starts from a learned potential's guess (PET-MAD or PET-OMat) where that lies near the starting structure, and from the starting structure too where the guess goes far. A few collinear magnetic orders are tried wherever a moment survives, and the relaxation keeps the starting symmetry unless such an order lowers it. All this is at 0 K, for perfectly ordered crystals, without zero-point energy, spin–orbit coupling, a Hubbard U or long-range dispersion forces. VASP gives the energies, forces and stresses, and our own optimiser moves the atoms and the cell, with the stress corrected for the finite cutoff.", "caveats": ["This is the usual orthorhombic Ca₂Ge. A hexagonal structure has also been reported, whose bonds are implausible."]}, "values": {"volume_Å3_per_atom": 27.5, "density_g_per_cm3": 3.07, "formation_energy_eV_per_atom": -0.671, "band_gap_eV": 0.54, "least_direct_gap_eV": 0.54, "magnetic_order": "none"}, "structure": {"cell": {"a": 7.624, "b": 4.823, "c": 8.976}, "sites": [["Ca", "4c", 0.0189, 0.25, 0.1776], ["Ca", "4c", 0.1538, 0.25, 0.5757], ["Ge", "4c", 0.2538, 0.25, 0.8969]], "relaxed_in": "SCAN", "starting_structure": "a calculated one from the Materials Project", "before_relaxation": {"space_group": "Pnma", "cell": {"a": 7.649, "b": 4.851, "c": 9.014}, "sites": [["Ca", "4c", 0.0182, 0.25, 0.1783], ["Ca", "4c", 0.1544, 0.25, 0.5762], ["Ge", "4c", 0.2535, 0.25, 0.8978]]}}, "notes_on_the_results": {"notes": ["Relaxed Ca₂Ge: space group Pnma, 12 atoms in the primitive cell, 27.50 Å³ per atom, 3.07 g/cm³", "Neighbours: Ca1 has 5 Ge (1 at 3.09, 2 at 3.25 and 2 at 3.56 Å) and 6 Ca (2 at 3.53, 3 at 3.59 and 1 at 3.72 Å). Ca2 has 4 Ge (3 at 2.98 and 1 at 3.06 Å) and 8 Ca at 3.53 to 3.72 Å. Ge has 9 Ca at 2.98 to 3.56 Å.", "Formation energy: −0.671 eV per atom, from fcc Ca (space group Fm-3m) and Ge (space group Fd-3m).", "Magnetism: no moments survive from a start with parallel spins.", "Band gap (SCAN): 0.54 eV, direct, at Γ."]}, "run_times": {"this_calculation": ["VASP, SCAN single point (12 atoms, 16 k-points, spin-polarised, light settings): 7.9 min on 4 vCPUs (AMD EPYC).", "VASP, SCAN single point (12 atoms, 60 k-points): 3.1 min on 16 vCPUs (AMD EPYC).", "The learned potential PET-OMat, finite-difference Hessian to precondition DFT's relaxation (12 atoms): 8 s on 4 vCPUs (Intel Xeon).", "VASP, SCAN relaxation (12 atoms, 45 k-points, 3 steps): 5.3 min on 16 vCPUs (Intel Xeon).", "VASP, SCAN single point with band energies (12 atoms, 60 k-points, bands at 91 k-points): 13 min on 16 vCPUs (AMD EPYC).", "Together these used 6.1 vCPU-hours."]}}